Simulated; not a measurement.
{"formula": "CoIr5", "space_group": "C2/m", "property": "magnetocrystalline anisotropy and orbital moments", "method": {"name": "r²SCAN with spin–orbit coupling, in the projected form, by second variation, summed by tetrahedra", "program": "dft", "known_error": "On 20 ferromagnetic metals in our tests, given their measured structures and orders, it had the measured easy direction for 16 and the anisotropy constant within a factor of two for 10, but another order can reverse its sign. r²SCAN has no unique form for spins that can tilt. On 60 random magnets with small cells, in the DFT code but with smearing, older PAW data and coarser k-meshes, the spin–orbit part in its multicollinear form, which we trust less, differed from the projected form's by a median of 21%, and had the other sign for 6. In the projected form, second variation came within 10% of self-consistent runs for 56 of the 58 of those that had both."}, "notes": ["With so heavy an element, second variation can be a third off a self-consistent result.", "The anisotropy is for 0 K, and includes the dipolar energy. We haven't tested the orbital moments against measurements.", "An element's sites are numbered as they come in the structure.", "The remaining notes are on the crystal's structure and ground state.", "r²SCAN puts the magnetic metals Cr, Fe and Co too low in energy beside many of their compounds, so one that has been made can seem unstable, most of all where that element is among its competing phases.", "r²SCAN can give a metal moments that are too large, or that the real one lacks, and can choose the wrong order."], "structure": {"cell": {"a": 11.689, "b": 2.698, "c": 5.383, "beta": 103.24}, "sites": [["Co", "2a", 0, 0, 0], ["Ir", "2c", 0, 0, 0.5], ["Ir", "4i", 0.3343, 0, 0.6705], ["Ir", "4i", 0.3344, 0, 0.1648]], "relaxed_in": "r²SCAN", "starting_structure": "a calculated one from the Alexandria database"}, "values": {"anisotropy_constant_MJ_per_m3": 2.21, "anisotropy_energy_meV_per_magnetic_atom": 1.1, "easy_axis": "[0.88 0 1]", "hard_axis": "[−0.15 0 1]", "direction_is_clear_of_the_k_point_error": true, "orbital_moments_μB": {"spins along [0.88 0 1]": {"Co": 0.073, "Ir2": 0.007, "Ir3": 0.019}, "spins along b": {"Co": 0.059, "Ir2": -0.003, "Ir3": 0.012}}}, "ground_state": {"method": "r²SCAN", "program": "dft", "energy_above_hull_meV_per_atom": 16, "magnetic_order": "antiferromagnetic"}, "notes_on_the_results": {"notes": ["In the calculated order, spins are parallel out to 2.70 Å, and opposed in half of the Co–Co pairs at 5.39 Å and in none at 6.00 Å. The real crystal's pattern can be another.", "Spin–orbit coupling is added to the collinear state by second variation. In r²SCAN the spin moments within atomic spheres are Co ±2.00, Ir2 ±0.07, Ir3 ±0.11 μB.", "The easiest direction is [0.88 0 1]. Spins along b cost 1.14 meV per magnetic atom more, and along [−0.15 0 1], the hardest, 2.17. The barrier between the first two is K = 2.21 MJ/m³, to within about 0.12 from the k-points and how they are summed.", "In meV per magnetic atom, the energy along b less that along [0.88 0 1] is made of +1.17 from spin–orbit coupling in second variation with smearing, +0.00 from removing the smearing and −0.03 from the dipolar fields between the atoms (without a sample's shape). Half the change in each element's spin–orbit energy is Co −0.31, Ir +1.28. That splits what two elements cause together equally between them, and would add up to the first part if second order were exact.", "Orbital moments are means over a site's atoms, projected on orthogonalised (Löwdin) atomic orbitals, in second variation, and positive where parallel to the atom's spin.", "The dipolar part is summed over the spin density of the run without spin–orbit coupling. It leaves out each atom's field on itself, taking an atom to be all the points that lie nearest to it.", "In its projected form, r²SCAN sees the spin density only along the direction that is being tested, so a tilt of the spins away from that direction has no exchange field.", "The finest k-mesh has 8,100 points. The directions' energies are summed on it by tetrahedra, which have no smearing but converge more slowly with the k-mesh. The density, the spin and orbital moments and the elements' shares have a Gaussian smearing of 0.1 eV. The PAW data and the cutoff, of 627 eV, are the defaults of the DFT code."]}, "run_times": {"this_property": ["r²SCAN single point (12 atoms, 300 k-points, spin-polarised): 71 s on 8 vCPUs (Intel Xeon).", "NumPy and SciPy, dipolar sum over the spin density: 5 s on 8 vCPUs (Intel Xeon).", "r²SCAN single point with force-theorem magnetic anisotropy, continued from the converged state, 2 runs (12 atoms, 300 k-points, spin-polarised): 9.4 min (2,400-point k-mesh for the non-self-consistent bands) and 23 min (8,100-point k-mesh for the non-self-consistent bands) on 8 vCPUs (Intel Xeon).", "Together these used 4.5 vCPU-hours."]}}